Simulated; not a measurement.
{"formula": "Cs2Pt3Se4", "space_group": "Fmmm", "property": "Seebeck coefficient against doping and temperature", "of": {"carriers": "holes"}, "method": {"name": "Boltzmann equation at a constant relaxation time, on r²SCAN's bands with spin–orbit coupling and without rVV10", "program": "The DFT code and BoltzTraP2 26.3.1", "known_error": "In our only tests with gaps over 1 eV in r²SCAN, on three oxides and TiCoSb, whose gaps reach 2.2 eV, it fell short of all 14 measured coefficients, typically by a third."}, "notes": ["BoltzTraP2 interpolated the bands from 157 k-points that symmetry leaves distinct, and misses further points near the edges by about 4 meV.", "Each mass is that of one parabolic band with as many holes and the same conductivity or Seebeck coefficient.", "The values without an axis are for grains of all orientations side by side.", "While one sign of carrier conducts, the coefficient depends on how the relaxation time changes with energy, and not on its length. The second set of values has scattering in proportion to the density of states, which in doped crystals missed measurements by more, nearly always falling short, and sometimes had the wrong sign.", "The highest power factor is sought among the dopings of 10¹⁷ to 10²¹ per cm³ that give the coefficient the carriers' own sign, and leave the Fermi level within 0.5 eV of the gap.", "Doping only moves the Fermi level in the static crystal's bands, which is crude at 10²¹ per cm³. Phonon drag and polarons are left out, and whether the crystal can be so doped or so heated isn't calculated.", "The remaining notes are on the crystal's structure and ground state.", "The gap in r²SCAN+rVV10 is typically 20 to 30% too narrow, by our tests."], "caution": "Some of these results are doubtful; see the notes after them.", "values": {"net_doping_per_cm3": [1e+18, 1e+19, 1e+20, 1e+21], "seebeck_coefficient_microvolt_per_K": {"300 K": [490, 296, 126, 52], "600 K": [608, 411, 225, 96], "900 K": [685, 495, 302, 136]}, "seebeck_coefficient_with_scattering_by_density_of_states_microvolt_per_K": {"300 K": [428, 234, 71, -49], "600 K": [531, 334, 146, -9], "900 K": [607, 411, 216, 39]}, "seebeck_coefficient_by_axis_microvolt_per_K": {"a": {"300 K": [499, 304, 135, 97], "600 K": [641, 444, 262, 147], "900 K": [724, 540, 348, 182]}, "b": {"300 K": [489, 294, 123, 46], "600 K": [602, 405, 219, 86], "900 K": [680, 486, 293, 125]}, "c": {"300 K": [488, 293, 124, 29], "600 K": [597, 400, 213, 68], "900 K": [665, 474, 280, 105]}}, "conductivity_over_relaxation_time_1e18_per_ohm_m_s": {"300 K": [0.028, 0.27, 2.4, 12], "600 K": [0.018, 0.18, 1.6, 8.8], "900 K": [0.01, 0.1, 0.94, 6.3]}, "conductivity_over_relaxation_time_by_axis_1e18_per_ohm_m_s": {"a": {"300 K": [0.014, 0.13, 1.3, 8.1], "600 K": [0.01, 0.1, 0.96, 6.8], "900 K": [0.007, 0.069, 0.66, 5.3]}, "b": {"300 K": [0.04, 0.39, 3.5, 16], "600 K": [0.026, 0.25, 2.3, 12], "900 K": [0.014, 0.14, 1.3, 8.2]}, "c": {"300 K": [0.029, 0.29, 2.5, 11], "600 K": [0.018, 0.18, 1.6, 7.9], "900 K": [0.0096, 0.094, 0.88, 5.4]}}, "undoped_seebeck_coefficient_microvolt_per_K": {"900 K": -286}, "undoped_seebeck_coefficient_with_scattering_by_density_of_states_microvolt_per_K": {"900 K": 319}, "undoped_seebeck_coefficient_by_axis_microvolt_per_K": {"a": {"900 K": -559}, "b": {"900 K": 21}, "c": {"900 K": -269}}, "undoped_conductivity_over_relaxation_time_1e18_per_ohm_m_s": {"900 K": 0.0013}, "undoped_conductivity_over_relaxation_time_by_axis_1e18_per_ohm_m_s": {"a": {"900 K": 0.0014}, "b": {"900 K": 0.0012}, "c": {"900 K": 0.0011}}, "undoped_carriers_of_each_sign_per_cm3": {"900 K": 4.6e+16}, "fermi_level_below_the_valence_band_top_eV": {"300 K": [-0.08, -0.02, 0.06, 0.22], "600 K": [-0.24, -0.12, 0.01, 0.17], "900 K": [-0.45, -0.27, -0.09, 0.11]}, "conductivity_mass_in_electron_masses": {"300 K": [1.0, 1.0, 1.2, 2.4], "600 K": [1.6, 1.6, 1.7, 3.2], "900 K": [2.8, 2.8, 3.0, 4.5]}, "seebeck_mass_in_electron_masses": {"300 K": [0.98, 0.98, 1.0, 1.8], "600 K": [1.2, 1.2, 1.3, 1.7], "900 K": [1.6, 1.6, 1.6, 1.8]}, "highest_power_factor_over_relaxation_time_1e10_W_per_m_K2_s": {"300 K": 3.8, "600 K": 9.5, "900 K": 12}, "doping_at_that_power_factor_per_cm3": {"300 K": 8e+19, "600 K": 3e+20, "900 K": 5e+20}, "seebeck_coefficient_at_that_power_factor_microvolt_per_K": {"300 K": 140, "600 K": 150, "900 K": 175}, "gap_of_these_bands_eV": 1.45}, "structure": {"cell": {"a": 6.613, "b": 11.379, "c": 13.627}, "sites": [["Cs", "8i", 0, 0, 0.3525], ["Pt", "4a", 0, 0, 0], ["Pt", "8e", 0.25, 0.25, 0], ["Se", "16m", 0, 0.1674, 0.1157]], "relaxed_in": "r²SCAN+rVV10", "starting_structure": "a calculated one from the Materials Project"}, "ground_state": {"method": "r²SCAN+rVV10", "program": "dft", "energy_above_hull_meV_per_atom": 0, "magnetic_order": "none"}, "notes_on_the_results": {"notes": ["The bands have a gap of 1.45 eV, against a gap of 1.47 eV without spin–orbit coupling.", "Within 0.3 eV of their top, the valence bands have maxima at the zone-boundary point k = (0, 1, 1) (one valley) and at a point near k = (0.61, 0, 0.08) (2 valleys, 0.29 eV lower). Here k is in the reciprocal axes of the conventional cell. Valleys with a barrier of under 15 meV between them count as one.", "The undoped values hang on the gap, and the coefficient above all on the assumption that electrons and holes have the same relaxation time. At 900 K the two sets disagree even in its sign, so the bands alone don't settle it. At 900 K they hold only for a perfect crystal, since a real one's defects can outnumber so few carriers. At 300 and 600 K the gap is too wide for the sums to give them."]}, "run_times": {"this_property": ["r²SCAN single point, 2 runs (9 atoms): 9 s (32 k-points) and 20 s (189 k-points) on 4 vCPUs (AMD EPYC).", "r²SCAN single point with band energies, 3 runs (9 atoms, 32 k-points): from 14 s (bands at 32 k-points) to 22 s (bands at 74 k-points) on 4 vCPUs (AMD EPYC), summing to 51 s.", "r²SCAN+SOC single point with band energies, 3 runs (9 atoms, 32 k-points): from 10 s (bands at 16 k-points) to 40 s (bands at 133 k-points) on 16 vCPUs (AMD EPYC), summing to 69 s.", "BoltzTraP2, band interpolation and Boltzmann transport (9 atoms, 9 bands, 157 irreducible k-points): 6 s on 4 vCPUs (AMD EPYC).", "BoltzTraP2, band interpolation and search for valleys (9 atoms, 9 bands, 157 irreducible k-points): 3 s on 4 vCPUs (AMD EPYC).", "Together these used 24 vCPU-minutes."]}}